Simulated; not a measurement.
{"formula": "NaAgCuF6", "space_group": "P4_2nm", "property": "refractive index and optical absorption", "method": {"name": "r²SCAN by independent particles, moved to HSE06's gap, without excitons, local fields, phonons or spin–orbit coupling", "program": "dft", "known_error": "We have no test on magnets, and in our tests on 54 other crystals with direct gaps over 1.2 eV, it missed the refractive index measured below the gap by 3% on average."}, "notes": ["HSE06 can hold up moments and open a false gap in a compound of more than divalent copper that is really a metal.", "The onsets share the error of HSE06's gap. In our tests on 44 magnetic insulators of 3d metals, HSE06 missed the measured gap, mostly an edge of absorption, by 0.7 eV on average, and was usually too wide.", "Coordinates of k are in the reciprocal axes of the conventional cell.", "The remaining notes are on the crystal's structure and ground state.", "r²SCAN can choose the wrong magnetic order, or give one to a crystal that really has none."], "caution": "Some of these results are doubtful; see the notes after them.", "values": {"refractive_index_at_long_wavelengths": 1.92, "electronic_permittivity": 3.68, "refractive_index_at_589_nm": 2.19, "refractive_index_at_589_nm_by_polarisation": {"across c": 2.2, "along c": 2.16}, "birefringence_at_long_wavelengths": 0.012, "birefringence_at_589_nm": 0.038, "abbe_number": null, "onset_of_direct_absorption_at_1_per_μm_eV": 2.28, "onset_above_band_gap_eV": 0.11, "onset_of_direct_absorption_at_10_per_μm_eV": 2.79, "direct_absorption_at_589_nm_per_μm": 0, "efficiency_of_an_ideal_solar_cell_0.5_μm_thick_by_direct_absorption_percent": 15.9}, "structure": {"cell": {"a": 4.83, "c": 9.896}, "sites": [["Na", "2a", 0, 0, 0], ["Ag", "2a", 0, 0, 0.3272], ["Cu", "2a", 0, 0, 0.6651], ["F", "4c", 0.1821, 0.1821, 0.5228], ["F", "4c", 0.1949, 0.1949, 0.8099], ["F", "4c", 0.2269, 0.2269, 0.1677]], "relaxed_in": "r²SCAN", "starting_structure": "a calculated one from the Alexandria database"}, "ground_state": {"method": "r²SCAN", "program": "dft", "energy_above_hull_meV_per_atom": 21, "magnetic_order": "antiferromagnetic"}, "notes_on_the_results": {"notes": ["Every transition is moved up by 1.83 eV, which makes the least direct gap 2.28 eV, as in HSE06. The band gap in HSE06 is 2.17 eV, and without phonons nothing is absorbed between the two.", "The transition across r²SCAN's least direct gap, at a point near k = (0.35, 0.35, 0.5), is forbidden or nearly so: its Kane energy 2|p|²/m is under 0.01 eV. No transition at that point up to 3.0 eV higher has a mean Kane energy of 1 eV.", "Some polarisation reaches 1 per μm at 2.28 eV, and at 2.72 eV all of them do, a spread of 0.45 eV. By axis, it is first reached at 2.28 eV across c and 2.72 eV along c.", "Up to 9 eV, the mean ε₂, smoothed by 0.1 eV, has peaks of 3.5 at 2.9 eV, 6.0 at 3.8 eV, 2.9 at 4.9 eV and 1.4 at 7.1 eV.", "The mean index rises by 0.2734 from 656 to 486 nm, for an Abbe number of 4.4, which doesn't count, since the crystal absorbs at or near those wavelengths.", "Sunlight (AM1.5G) offers 11.2 mA/cm² above the band gap of 2.17 eV, of which a film 500 nm thick on a mirror, with no reflection at its front, absorbs 9.3 by direct transitions. With only the radiative loss of a perfect absorber with that gap, a film's efficiency would be 15.9%. That is as uncertain as the absorption near the edge.", "The shift exceeds the gap that it corrects, so the strength of the absorption near the edge is uncertain. Where that absorption is strong, the index is uncertain too, even at long wavelengths. In a magnet one shift for all transitions is crude, and those within an ion's own shell, which colour many such crystals, are missing.", "The remaining notes are on the crystal's structure and ground state.", "Without a U, the gap in r²SCAN of a compound with moments on an open d shell can be several times too narrow."]}, "run_times": {"this_property": ["HSE06 single point with band energies (18 atoms, 75 k-points, bands at 7 k-points, spin-polarised): 48 s on 16 vCPUs (AMD EPYC).", "r²SCAN single point with independent-particle optics (18 atoms, 192 k-points, 48-point k-mesh for the optics, 141 bands, k·p interpolation between the k-points, spin-polarised): 78 s on 16 vCPUs (Intel Xeon).", "r²SCAN single point with independent-particle optics (18 atoms, 192 k-points, 1 k-point for the optics, 21 empty bands, spin-polarised): 29 s on 16 vCPUs (AMD EPYC).", "Together these used 41 vCPU-minutes."]}}